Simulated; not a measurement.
{"formula": "YIrAsO", "space_group": "P4/nmm", "property": "electric field gradients and quadrupole couplings", "method": {"name": "r²SCAN", "program": "dft", "known_error": "These runs use's own PAW data, which differ from the ground state's."}, "notes": ["The gradients are for atoms at rest. Vzz is the tensor's principal value of largest size. A coupling is the size of eQVzz/h, for the isotope's tabulated quadrupole moment Q (Stone, IAEA, INDC(NDS)-0833, 2021).", "Spin–orbit coupling is left out, which can move the gradients at and beside Ir. In our tests it moved some heavy elements' by next to nothing, and Bi's in Bi₂Se₃ by over half."], "caution": "Some of these results are doubtful; see the notes after them.", "structure": {"origin_choice": 2, "cell": {"a": 4.008, "c": 8.14}, "sites": [["Y", "2c", 0.25, 0.25, 0.3706], ["Ir", "2a", 0.75, 0.25, 0], ["As", "2c", 0.25, 0.25, 0.8263], ["O", "2b", 0.75, 0.25, 0.5]], "relaxed_in": "r²SCAN", "starting_structure": "a calculated one from the Open Quantum Materials Database"}, "values": {"sites": {"Y": {"Vzz_1e21_V_per_m2": 7.02, "asymmetry": 0.0}, "Ir": {"Vzz_1e21_V_per_m2": 6.48, "asymmetry": 0.0, "Vzz_axis": "along c", "isotope": "191Ir", "quadrupole_coupling_size_MHz": 128, "highest_NQR_line_MHz": 64.0}, "As": {"Vzz_1e21_V_per_m2": -8.15, "asymmetry": 0.0, "isotope": "75As", "quadrupole_coupling_size_MHz": 61.3, "highest_NQR_line_MHz": 30.6}, "O": {"Vzz_1e21_V_per_m2": 0.67, "asymmetry": 0.0, "isotope": "17O", "quadrupole_coupling_size_MHz": 0.415, "highest_NQR_line_MHz": 0.125}}}, "ground_state": {"method": "r²SCAN", "program": "dft", "energy_above_hull_meV_per_atom": 46, "magnetic_order": "none"}, "notes_on_the_results": {"notes": ["By Löwdin's projections in the DFT code, Ir's d orbitals hold 8.10 electrons, and dxy + dx²−y² − (dxz + dyz)/2 − dz² is −0.15, with z along the axis of Vzz. These counts move charge from anions to cations, so they compare only between sites with like neighbours, and to about 0.03 electron. A positive imbalance makes Vzz more positive, but uneven p orbitals, which aren't counted, often outweigh it.", "The gradient at Ir is less sure than the known error says.", "At Y, As and O, a coarser mesh of k-points may change the gradient by up to a quarter, or by 0.04 × 10²¹ V/m² where it is small."]}, "run_times": {"this_property": ["r²SCAN single point with electric field gradients (8 atoms, 2,800 k-points): 38 s on 4 vCPUs (Intel Xeon).", "r²SCAN single point with electric field gradients on a coarser k-mesh as a check (8 atoms, 1,440 k-points): 28 s on 4 vCPUs (Intel Xeon).", "r²SCAN single point (8 atoms, 648 k-points): 14 s on 4 vCPUs (AMD EPYC).", "Together these used 5.3 vCPU-minutes."]}}